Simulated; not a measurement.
{"formula": "C8H10ClNO3", "space_group": "P-1", "property": "band gap", "method": {"name": "HSE06, without phonons or spin–orbit coupling, but for the values that name the coupling", "program": "dft", "known_error": ""}, "notes": ["HSE06's band edges were sought on its k-mesh, at points where the ground state's bands lie at or near their edges, and where its own levels pointed to a narrower gap. So a place that symmetry doesn't fix is usually taken from those bands, and is only rough.", "Coordinates of k are in the reciprocal axes of the conventional cell."], "values": {"band_gap_eV": 3.74, "gap_type": "indirect", "valence_top_at": "near k = (0.21, 0.09, 0.48)", "conduction_bottom_at": "near k = (0.55, 0.32, 0.13)", "least_direct_gap_eV": 3.78, "least_direct_gap_at": "near k = (0.54, 0.29, 0.07)", "band_gap_with_spin_orbit_eV": 3.74}, "structure": {"cell": {"a": 6.503, "b": 7.968, "c": 9.609, "alpha": 70.55, "beta": 75.28, "gamma": 69.31}, "sites": [["C", "2i", 0.2215, 0.4115, 0.3656], ["C", "2i", 0.2322, 0.6928, 0.9701], ["C", "2i", 0.2278, 0.2357, 0.4569], ["C", "2i", 0.2312, 0.8824, 0.8798], ["C", "2i", 0.227, 0.4502, 0.2119], ["C", "2i", 0.2224, 0.6373, 0.1189], ["C", "2i", 0.2395, 0.3054, 0.1548], ["C", "2i", 0.2456, 0.1323, 0.2508], ["H", "2i", 0.2113, 0.5193, 0.4143], ["H", "2i", 0.2418, 0.6008, 0.9055], ["H", "2i", 0.2233, 0.1967, 0.5764], ["H", "2i", 0.2126, 0.7356, 0.1776], ["H", "2i", 0.2462, 0.9666, 0.4645], ["H", "2i", 0.2473, 0.3257, 0.0365], ["H", "2i", 0.2574, 0.0144, 0.2141], ["H", "2i", 0.2658, 0.1101, 0.8806], ["H", "2i", 0.2858, 0.6455, 0.5879], ["H", "2i", 0.4093, 0.6955, 0.4246], ["O", "2i", 0.2143, 0.935, 0.7472], ["O", "2i", 0.2543, 0.9892, 0.9526], ["O", "2i", 0.2734, 0.739, 0.4921], ["N", "2i", 0.2399, 0.1016, 0.3978], ["Cl", "2i", 0.3307, 0.3565, 0.7513]], "relaxed_in": "r²SCAN+rVV10", "starting_structure": "a measured one from the Crystallography Open Database"}, "ground_state": {"method": "r²SCAN+rVV10", "program": "dft", "energy_above_hull_meV_per_atom": 193, "band_gap_eV": 2.88, "magnetic_order": "none"}, "notes_on_the_results": {"notes": ["Spin–orbit coupling doesn't change the gap in r²SCAN on this structure, and so is taken not to change HSE06's.", "The remaining notes are on the crystal's structure and ground state.", "Its volume ends 6% smaller than in the measured structure from which it began. The calculation leaves out thermal and zero-point expansion."]}, "run_times": {"this_property": ["HSE06 single point with band energies (46 atoms, 24 k-points, bands at 7 k-points): 21 s on 32 vCPUs (AMD EPYC).", "r²SCAN single point, 2 runs (46 atoms): 7 s (24 k-points) and 15 s (100 k-points) on 16 vCPUs (AMD EPYC).", "r²SCAN single point with band energies, 3 runs (46 atoms, 24 k-points): from 11 s (bands at 47 k-points) to 12 s (bands at 30 k-points) on 16 vCPUs (AMD EPYC), summing to 35 s.", "r²SCAN+SOC single point with band energies (46 atoms, 24 k-points, with a search for the band edges over many further k-points): 17 s on 16 vCPUs (AMD EPYC).", "Together these used 31 vCPU-minutes.", "Of these, the runs added for a study of the band edges with spin–orbit coupling (methods run: r²SCAN, r²SCAN+SOC) used 20 vCPU-minutes.", "A calculation may also rest on runs that weren't added for it."]}}